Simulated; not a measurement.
{"formula": "Ba2LuUO6", "space_group": "I4/m", "property": "orbital make-up of the electronic states", "method": {"name": "r²SCAN+U (U = 1 eV on uranium), with Löwdin's projections of the states", "program": "dft", "known_error": "We haven't tested it with a U on an f shell, and without a U another choice of orbitals often changes a share by 10 to 60% of itself, and typically moves a centre by 0.1 eV, or by 0.3 for an early metal's d and 0.7 for a metal's p."}, "notes": ["The DFT code projects the states on free atoms' orbitals, made orthogonal by Löwdin's method, and our own script averages over energy, so counts and shares are approximate.", "A shell's centre is the mean energy of the middle 80% of its filled states, over all its element's atoms, and its marks are the means around their 10% and 90% points. Its count includes its share of the bonds, so a formally empty shell has one too.", "What a shell has below the lowest energy that is counted, as in the 2s bands of N, O and F, is left out, so its count can be short.", "Energies are from the valence-band top, and states are counted down to −12 eV, or −17 for Ba 5p. A shell may have gaps between its marks, so its centre is a mean and needn't be a level. Weight in a distant band can pull a mark far out, and the centre too.", "The U lowers the filled states of the shell that it acts on and raises the empty ones, so these figures depend on its size.", "In reality the 5f states of U are much changed by spin–orbit coupling and by correlation, which are left out, so their figures are only a rough guide.", "The shares of the highest filled and the lowest empty state are means over any states that are degenerate with them. Those within 0.3 eV can differ, since a flatter band nearby can outweigh that state.", "The rest of the states lies in shells that aren't named, such as most elements' outer s, or in no orbital, as between the atoms. Most metals' empty p shells aren't projected on, so their neighbours' counts and shares take in part of that weight.", "The empty d shell of Ba is projected on for the shares, and not for the counts.", "The d shells of Ba, Lu and U are wide enough to take in part of the neighbours' states, so their weight in the filled states can be too high.", "r²SCAN puts Lu's filled 4f levels too high, so their centre is too shallow.", "These states are calculated without spin–orbit coupling, which would split Ba 5p and Lu 4f.", "The remaining notes are on the crystal's structure and ground state.", "The ground state's moments on uranium are the spins alone, without the orbital moments that spin–orbit coupling brings. The real moments on uranium, and their order, may be quite different, or they may vanish.", "In our tests on UO₂, CeO₂ and CeF₃, the gap in r²SCAN+U was about 1 to 3 eV too narrow (against the measured gaps in Chen and Kaltsoyannis, J. Phys. Chem. C 126, 11426, 2022; Lukens et al., Chemical Science, 2023; and Itoh et al., Journal of Luminescence, 2009).", "With spin–orbit coupling a gap in r²SCAN+U is usually too narrow, so it needn't be nearer the real one than the gap without.", "r²SCAN+U can choose the wrong magnetic order, or give one to a crystal that really has none."], "caution": "The crystal's structure or ground state is in some doubt; see the notes after the results.", "structure": {"cell": {"a": 6.078, "c": 8.73}, "sites": [["Ba", "4d", 0, 0.5, 0.25], ["Lu", "2a", 0, 0, 0], ["U", "2b", 0, 0, 0.5], ["O", "4e", 0, 0, 0.253], ["O", "8h", 0.2075, 0.2992, 0]], "relaxed_in": "r²SCAN+U (U = 1 eV on uranium)", "starting_structure": "a calculated one from the Alexandria database"}, "values": {"filled_shells": {"Ba 5p": {"electrons_per_atom": 5.9, "centre_eV": -12.06, "lower_mark_eV": -12.3, "upper_mark_eV": -11.3}, "Lu 5d": {"electrons_per_atom": 1.2, "centre_eV": -3.44, "lower_mark_eV": -4.4, "upper_mark_eV": -2.4}, "Lu 4f": {"electrons_per_atom": 14.0, "centre_eV": -2.61, "lower_mark_eV": -3.1, "upper_mark_eV": -2.0}, "U 6d": {"electrons_per_atom": 1.6, "centre_eV": -3.86, "lower_mark_eV": -4.5, "upper_mark_eV": -2.9}, "U 5f": {"electrons_per_atom": 2.6, "centre_eV": -1.61, "lower_mark_eV": -3.3, "upper_mark_eV": 0.0}, "O 2p": {"electrons_per_atom": 4.9, "centre_eV": -2.86, "lower_mark_eV": -4.2, "upper_mark_eV": -1.6}}, "shares_within_0.3_eV_of_the_valence_band_top_percent": {"U 5f": 99, "Ba 5d": 1}, "shares_within_0.3_eV_of_the_conduction_band_bottom_percent": {"U 5f": 86, "O 2p": 6, "Lu 5d": 3, "Ba 5d": 2, "the rest": 2}, "shares_of_the_highest_filled_state_percent": {"U 5f": 99, "Ba 5d": 1}, "shares_of_the_lowest_empty_state_percent": {"U 5f": 83, "Lu 5d": 8, "Ba 5d": 5, "O 2p": 3, "the rest": 1}}, "ground_state": {"method": "r²SCAN+U", "program": "dft", "energy_above_hull_meV_per_atom": 0, "magnetic_order": "antiferromagnetic", "kind_of_order_is_decided_in_this_method": false}, "notes_on_the_results": {"notes": ["The highest energy at which Ba 5p holds most of the states is −11.80 eV, and the next band begins 6.80 eV above that.", "The remaining notes are on the crystal's structure and ground state.", "The magnetic order is undecided, since the lowest states are too close to rank with confidence.", "The gap depends on the order: in r²SCAN+U and on the same k-points, another state, with a net moment of 1.0 μB per formula unit, has a gap that is 0.07 eV narrower.", "The electrons with a U may settle in several states, and this is the lowest that a search found in this cell."]}, "run_times": {"this_property": ["r²SCAN+U single point with density of states, 2 runs (20 atoms, 75 k-points, 726-point k-mesh for the density of states, spin-polarised): 6.4 to 9.2 min each on 16 vCPUs (Intel Xeon).", "Of these, the runs added for the analysis of the shells (methods run: r²SCAN+U) used 2.4 vCPU-hours.", "Of these, the runs added for the analysis of the band edges (methods run: r²SCAN+U) used 1.7 vCPU-hours.", "A calculation may also rest on runs that weren't added for it."]}}